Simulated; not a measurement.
{"material": "AlN with La on 16.7% of the cation sites, with the dopants in quasi-random arrangement 4, stress-free", "wanted": "its permittivity, stiffness and piezoelectric constants", "series": ["AlN with 8 La on cation sites, in a cell of 48 formula units, stress-free: the dopants' arrangement changes", "AlN with 8 X on cation sites, in a cell of 48 formula units, with the dopants in quasi-random arrangement 4, stress-free: the element X changes", "AlN with n La on cation sites, in a cell of 48 formula units, with the dopants in quasi-random arrangement 4, stress-free: the number n changes"], "method": "Plane-wave PAW DFT in our DFT code, at 0 K, in a neutral periodic cell of 48 formula units, Al40La8N48, with a smooth cutoff centred at 570 eV (510 in HSE06). Structures were searched with the learned potential PET-MAD, and relaxed on the forces of r²SCAN+rVV10. The cations are in one fixed quasi-random arrangement. The cell's a and c are relaxed, and it keeps its hexagonal shape. Values in r²SCAN, PBEsol, LDA and HSE06 are each relaxed again in that functional, on its own lattice. Gaps are between the last filled and the first empty level on four k-points that include Γ, after a search for lower electronic states. Optical permittivities and Born charges are by perturbation theory, on k-points that our DFT code refines. The ions' harmonic response, the stiffness and the Berry phases are by finite differences on the k-point (¼, ¼, ¼), and in HSE06 on those four points.", "definitions": "Permittivities are relative and at fixed strain, stiffnesses are at fixed field, and piezoelectric constants are the proper ones. All are those of one domain, with no part from moving walls, hopping defects or a change of phase. Axis 3 is c, from a cation to the anion that it bonds along c, and the tensors are averaged about it. d33f = e33/C33 and e31f = e31 − e33·C13/C33 are a clamped film's, kt² = e33²/(e33² + ε₀·ε33·C33), and the sound speed is the longitudinal one at open circuit. The effective polar frequency is that at which one vibration with all the Born charges' strength would give the ions' part of the permittivity. The shifts are means along axis 3, for a field or a strain along it, and linearity is tested only there. Coordinations are Hoppe's effective ones.", "known_errors": ["Mean errors of r²SCAN+rVV10 against measurements at room temperature, with marks that were set beforehand: undoped wurtzites' stiffness, 5% on 15 values (mark 10%); undoped wurtzites' piezoelectric constants, 17% on 6 values (mark 20%); undoped wurtzites' static permittivity, 8% on 5 values (mark 15%); AlScN's stiffness, 5% on 14 values (mark 10%) and 8% on 6 changes with doping (mark 50%); AlScN's piezoelectric constants e, 10% on 11 values (mark 20%) and 22% on 2 changes with doping (mark 50%); AlScN's piezoelectric constants d, 13% on 7 values (mark 30%); d33 in wurtzite alloys other than AlScN, 57% on 4 values (mark 30%), which misses; their gain in d33, 37% on 6 changes with doping (mark 50%); AlN alloys' coupling, 36% on 7 values (mark 30%) and 65% on 2 changes with doping (mark 50%), which misses; AlN alloys' sound speed, 6% on 5 values (mark 7%) and 20% on 3 changes with doping (mark 50%); AlN alloys' static permittivity, 19% on 8 values (mark 20%); wurtzites' optical permittivity, 12% on 11 values (mark 10%) and 37% on 5 changes with doping (mark 50%), which misses.", "For AlN and its alloys alone, the sizes were off by these amounts: static permittivity −35 to +15% (9 values); constants e −13 to +24% (14 values); constants d −22 to +28% (9 values); coupling −4 to +94% (7 values); stiffness −16 to +14% (19 values); optical permittivity −6 to −3% (3 values).", "Most alloys' measured values are films' or resonators', and laboratories differ by up to about half, so that error may not all be the method's. Strained films, GaN's piezoelectric constants and hosts other than AlN, GaN and ZnO weren't checked against measurements.", "Against denser k-meshes, in three alloys, the semilocal permittivities, stiffnesses and e33 moved by 0.2% at most, and the shears' e by under 2%.", "In 8 polar cells VASP, along our DFT code's patterns of shifts, differed on average by 12.6% in the ions' part of ε33, 1.2% in e33 and 0.3% in C33.", "In 12 nitride alloys, the standard deviation between two or three quasi-random arrangements was 0 to 8% in e33, 1 to 12% in d33f and 0 to 5% in ε33."], "phases": {"wurtzite": {"static_permittivity_33": {"r²SCAN+rVV10": 13.63, "r²SCAN": 13.69, "PBEsol": 14.58, "LDA": 14.39, "HSE06": 13.34}, "static_permittivity_11": {"r²SCAN+rVV10": 11.06, "r²SCAN": 11.08, "PBEsol": 11.75, "LDA": 11.57, "HSE06": 10.73}, "optical_permittivity_33": {"r²SCAN+rVV10": 5.28, "r²SCAN": 5.25, "PBEsol": 5.82, "LDA": 5.74, "HSE06": 5.04}, "optical_permittivity_11": {"r²SCAN+rVV10": 5.16, "r²SCAN": 5.13, "PBEsol": 5.68, "LDA": 5.61, "HSE06": 4.92}, "e33_C_per_m2": {"r²SCAN+rVV10": 1.52, "r²SCAN": 1.42, "PBEsol": 1.68, "LDA": 1.82, "HSE06": 1.46}, "e31_C_per_m2": {"r²SCAN+rVV10": -0.6, "r²SCAN": -0.58, "PBEsol": -0.65, "LDA": -0.66, "HSE06": -0.62}, "e15_C_per_m2": {"r²SCAN+rVV10": -0.45, "r²SCAN": -0.42, "PBEsol": -0.46, "LDA": -0.49, "HSE06": -0.42}, "d33_pm_per_V": {"r²SCAN+rVV10": 7.9, "r²SCAN": 7.4, "PBEsol": 9.8, "LDA": 10.1, "HSE06": 7.8}, "d31_pm_per_V": {"r²SCAN+rVV10": -3.3, "r²SCAN": -3.2, "PBEsol": -4.1, "LDA": -4.1, "HSE06": -3.4}, "d15_pm_per_V": {"r²SCAN+rVV10": -5.6, "r²SCAN": -5.3, "PBEsol": -6.3, "LDA": -6.5, "HSE06": -5.2}, "d33f_pm_per_V": {"r²SCAN+rVV10": 5.45, "r²SCAN": 5.13, "PBEsol": 6.54, "LDA": 6.77, "HSE06": 5.24}, "e31f_C_per_m2": {"r²SCAN+rVV10": -1.16, "r²SCAN": -1.1, "PBEsol": -1.32, "LDA": -1.38, "HSE06": -1.17}, "thickness_coupling_kt2_percent": {"r²SCAN+rVV10": 6.4, "r²SCAN": 5.7, "PBEsol": 7.9, "LDA": 8.8, "HSE06": 6.1}, "C33_GPa": {"r²SCAN+rVV10": 279, "r²SCAN": 278, "PBEsol": 258, "LDA": 268, "HSE06": 278}, "C11_GPa": {"r²SCAN+rVV10": 293, "r²SCAN": 291, "PBEsol": 274, "LDA": 287, "HSE06": 293}, "C12_GPa": {"r²SCAN+rVV10": 132, "r²SCAN": 128, "PBEsol": 127, "LDA": 135, "HSE06": 130}, "C13_GPa": {"r²SCAN+rVV10": 103, "r²SCAN": 101, "PBEsol": 102, "LDA": 107, "HSE06": 104}, "C44_GPa": {"r²SCAN+rVV10": 79, "r²SCAN": 80, "PBEsol": 73, "LDA": 76, "HSE06": 81}, "sound_speed_along_c_km_per_s": {"r²SCAN+rVV10": 8.45, "r²SCAN": 8.41, "PBEsol": 8.19, "LDA": 8.29, "HSE06": 8.42}, "gap_eV": {"r²SCAN+rVV10": 2.7, "r²SCAN": 2.73, "PBEsol": 2.17, "LDA": 2.24, "HSE06": 3.53}, "lattice_constants_A": {"r²SCAN+rVV10": [3.255, 5.163], "r²SCAN": [3.26, 5.173], "PBEsol": [3.261, 5.156], "LDA": [3.235, 5.114], "HSE06": [3.257, 5.157]}, "what_explains_them_in_r²SCAN+rVV10": {"c_over_a": 1.586, "mean_u": 0.3848, "least_and_most_buckling_of_a_column_A": [0.37, 0.72], "volume_per_cation_site_A3": 23.68, "density_g_per_cm3": 4.182, "by_element": {"Al": {"coordination": 3.9, "bond_A": 1.915, "bader_charge_e": 2.48, "born_charge_11_33_e": [2.61, 2.76], "shift_against_N_pm_per_MV_per_cm": 0.33, "shift_against_N_pm_per_percent_of_strain": 0.78}, "La": {"coordination": 4.0, "bond_A": 2.327, "bader_charge_e": 1.79, "born_charge_11_33_e": [3.84, 3.81], "shift_against_N_pm_per_MV_per_cm": 0.48, "shift_against_N_pm_per_percent_of_strain": 2.22}, "N": {"coordination": 3.5, "bond_A": 1.923, "bader_charge_e": -2.37, "born_charge_11_33_e": [-2.81, -2.94]}}, "largest_shear_stress_that_the_held_shape_leaves_GPa": 2.1, "effective_polar_frequency_11_33_per_cm": [532, 468], "ions'_part_of_the_permittivity_33": {"linear": 8.35, "between fields of ±1 MV/cm": 8.34}, "with_the_ions_clamped": {"e33_C_per_m2": -0.62, "C33_GPa": 385}, "ions'_part_of_e33_C_per_m2": {"linear": 2.15, "between strains of ±0.5%": 2.15}}}}, "changes": {"from": "AlN with La on 16.7% of the cation sites, stress-free", "the wurtzite phase's static permittivity along c": {"r²SCAN+rVV10": 0.52, "r²SCAN": 0.49, "PBEsol": 0.57, "LDA": 0.7, "HSE06": 0.44, "methods_agree_on_the_sign": "yes"}, "the wurtzite phase's e33, in C/m²": {"r²SCAN+rVV10": 0.35, "r²SCAN": 0.31, "PBEsol": 0.36, "LDA": 0.44, "HSE06": 0.27, "methods_agree_on_the_sign": "yes"}, "the wurtzite phase's d33 with its plane clamped, in pm/V": {"r²SCAN+rVV10": 1.67, "r²SCAN": 1.51, "PBEsol": 1.89, "LDA": 2.17, "HSE06": 1.36, "methods_agree_on_the_sign": "yes"}, "the wurtzite phase's thickness coupling kt², in %": {"r²SCAN+rVV10": 2.7, "r²SCAN": 2.4, "PBEsol": 3.2, "LDA": 3.8, "HSE06": 2.2, "methods_agree_on_the_sign": "yes"}, "the wurtzite phase's C33, in GPa": {"r²SCAN+rVV10": -31, "r²SCAN": -29, "PBEsol": -26, "LDA": -31, "HSE06": -28, "methods_agree_on_the_sign": "yes"}}, "r²SCAN+rVV10_structure_of_the_wurtzite_phase": {"cell_A": [[9.765, 0.0, 0.0], [0.0, 11.275, 0.0], [0.0, 0.0, 10.326]], "fractional_positions": {"Al": "0.9916 0.9966 0.9960; 0.1517 0.2521 0.0021; 0.9991 0.1612 0.2395; 0.1602 0.4225 0.2599; 0.9911 0.9889 0.4919; 0.0005 0.1636 0.7577; 0.1560 0.4165 0.7544; 0.9909 0.4980 0.9981; 0.1539 0.7548 0.9942; 0.0128 0.6698 0.2477; 0.1582 0.9203 0.2589; 0.9980 0.5093 0.5001; 0.1636 0.7524 0.4978; 0.0035 0.6647 0.7466; 0.1516 0.9120 0.7421; 0.3232 0.1693 0.2679; 0.4861 0.4143 0.2745; 0.3286 0.9930 0.5204; 0.4937 0.2601 0.5204; 0.3253 0.1735 0.7553; 0.5019 0.4285 0.7389; 0.5079 0.7477 0.9783; 0.3247 0.6626 0.2605; 0.3248 0.5101 0.5039; 0.4976 0.7387 0.5222; 0.3266 0.6769 0.7442; 0.5087 0.9101 0.7486; 0.6894 0.9887 0.9874; 0.8510 0.2510 0.9886; 0.8465 0.4136 0.2438; 0.8281 0.2621 0.5096; 0.6778 0.1673 0.7528; 0.8375 0.4185 0.7495; 0.6786 0.4985 0.9899; 0.8503 0.7491 0.9878; 0.8567 0.9074 0.2357; 0.6691 0.4992 0.5085; 0.8400 0.7427 0.5049; 0.6750 0.6625 0.7499; 0.8394 0.9140 0.7534", "La": "0.1460 0.2423 0.4922; 0.3240 0.9883 0.9864; 0.5098 0.2638 0.9959; 0.3254 0.5203 0.0023; 0.4910 0.9026 0.2548; 0.6792 0.1776 0.2504; 0.6743 0.0060 0.4955; 0.6793 0.6569 0.2385", "N": "0.0071 0.0006 0.1820; 0.1605 0.2544 0.2116; 0.9413 0.1433 0.4197; 0.1605 0.4414 0.4425; 0.9942 0.0028 0.6803; 0.1605 0.2518 0.7112; 0.0032 0.1577 0.9411; 0.1339 0.4063 0.9373; 0.0013 0.5073 0.1880; 0.1730 0.7543 0.1922; 0.0013 0.6669 0.4372; 0.1627 0.9195 0.4472; 0.9974 0.5021 0.6871; 0.1611 0.7507 0.6807; 0.0068 0.6570 0.9328; 0.1244 0.9023 0.9213; 0.3051 0.0151 0.2142; 0.4651 0.2617 0.2207; 0.3592 0.1503 0.4561; 0.4930 0.4267 0.4622; 0.3266 0.9990 0.7110; 0.4976 0.2543 0.7103; 0.3077 0.1853 0.9340; 0.5205 0.4502 0.9135; 0.3270 0.4996 0.2296; 0.4704 0.7179 0.1567; 0.3325 0.6722 0.4475; 0.4752 0.8964 0.4853; 0.3238 0.5055 0.6973; 0.5050 0.7409 0.7045; 0.3251 0.7131 0.9201; 0.5358 0.9050 0.9321; 0.6961 0.9783 0.1730; 0.8723 0.2649 0.1679; 0.6601 0.2090 0.4752; 0.8387 0.4222 0.4363; 0.6736 0.9996 0.7139; 0.8441 0.2537 0.6952; 0.7032 0.1527 0.9365; 0.8342 0.4152 0.9340; 0.6631 0.4547 0.1791; 0.8745 0.7554 0.1675; 0.6665 0.6654 0.4695; 0.8577 0.8886 0.4203; 0.6760 0.4987 0.6896; 0.8390 0.7501 0.6927; 0.6835 0.6645 0.9443; 0.8438 0.9083 0.9331"}}, "run_times": ["one phase's search with PET-MAD, and its r²SCAN+rVV10 relaxations in our DFT code, 2 runs (96 atoms): 115 to 172 s each on 8 vCPUs (AMD EPYC).", "r²SCAN+rVV10 relaxations and responses to fields and strains, for 1 phase, in our DFT code (96 atoms): 2,119 s on 16 vCPUs (Intel Xeon).", "the phases relaxed again in r²SCAN, in our DFT code, with steps from PET-MAD (96 atoms): 42 s on 8 vCPUs (AMD EPYC).", "r²SCAN relaxations and responses to fields and strains, for 1 phase, in our DFT code (96 atoms): 1,541 s on 16 vCPUs (Intel Xeon).", "the phases relaxed again in PBEsol, in our DFT code, with steps from PET-MAD (96 atoms): 42 s on 8 vCPUs (AMD EPYC).", "PBEsol relaxations and responses to fields and strains, for 1 phase, in our DFT code (96 atoms): 1,588 s on 16 vCPUs (Intel Xeon).", "the phases relaxed again in LDA, in our DFT code, with steps from PET-MAD (96 atoms): 42 s on 8 vCPUs (Intel Xeon).", "LDA relaxations and responses to fields and strains, for 1 phase, in our DFT code (96 atoms): 1,240 s on 16 vCPUs (Intel Xeon).", "HSE06 relaxations and responses to fields and strains, for 1 phase, in our DFT code (96 atoms): 145 s on one H100."]}